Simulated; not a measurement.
{"formula": "TiS2", "space_group": "P-3m1", "property": "band gap", "method": {"name": "HSE06, without phonons or spin–orbit coupling, but for the values that name the coupling", "program": "dft"}, "values": {"band_gap_eV": 0.62, "gap_type": "indirect", "valence_top_at": "Γ", "conduction_bottom_at": "L", "least_direct_gap_eV": 1.16, "least_direct_gap_at": "Γ", "band_gap_with_spin_orbit_eV": 0.59}, "measured": ["The measured band gap is 0.3 ± 0.1 eV, an indirect gap, at an unstated temperature, by angle-resolved photoemission, on a nearly stoichiometric sample, taken here to be of the form with space group P-3m1 (Barry et al., Journal of Physics C: Solid State Physics, 1983).", "Another published value of the band gap is 0.58 eV, an indirect gap, from Γ to L, at 10 K, by angle-resolved photoemission, on a single crystal, taken here to be of the form with space group P-3m1 (Cui et al., arXiv:1008.1146, 2010).", "A measured gap includes the effects of vibrations and of spin–orbit coupling, which usually narrow it, and an optical one is lower again by the exciton's binding. Where the gap is indirect, a value that isn't said to be direct or indirect may be the lowest direct gap.", "Measured: band gap 0.3 eV (CdI2 type, single crystal)."], "structure": {"cell": {"a": 3.411, "c": 5.74}, "sites": [["Ti", "1a", 0, 0, 0], ["S", "2d", "1/3", "2/3", 0.2448]], "relaxed_in": "r²SCAN+rVV10", "starting_structure": "a calculated one from the Alexandria database"}, "ground_state": {"method": "r²SCAN+rVV10", "program": "dft", "energy_above_hull_meV_per_atom": 0, "band_gap_eV": 0.13, "magnetic_order": "none"}, "notes_on_the_results": {"notes": ["The gap with spin–orbit coupling is HSE06's, less the 0.03 eV that the coupling takes from the gap in r²SCAN on this structure.", "The remaining notes are on the crystal's structure and ground state.", "The crystal's relaxation began in space group C2/m with 6 atoms in the primitive cell, and ended within 0.03 Å of the higher symmetry of space group P-3m1."], "on_the_method": {"known_error": "In our tests on 27 semiconductors to which it gave under 1 eV, HSE06 missed the measured gap by 0.2 eV on average."}}, "run_times": {"this_property": ["HSE06 single point with band energies (3 atoms, 288 k-points, bands at 3 k-points): 8 s on 16 vCPUs (AMD EPYC).", "HSE06 single point (3 atoms, 288 k-points): 10 s on 16 vCPUs (AMD EPYC).", "r²SCAN single point, 2 runs (3 atoms): 4 s (196 k-points) and 6 s (847 k-points) on 4 vCPUs (AMD EPYC).", "r²SCAN single point with band energies, 3 runs (3 atoms, 450 k-points): from 3 s (bands at 20 k-points) to 9 s (bands at 232 k-points) on 4 vCPUs (AMD EPYC), summing to 17 s.", "r²SCAN+SOC single point with band energies (3 atoms, 288 k-points, with a search for the band edges over many further k-points): 9 s on 4 vCPUs (AMD EPYC).", "Together these used 7.2 vCPU-minutes.", "Of these, the runs added for a study of the band edges with spin–orbit coupling (methods run: r²SCAN, r²SCAN+SOC) used 2.4 vCPU-minutes.", "A calculation may also rest on runs that weren't added for it."]}}